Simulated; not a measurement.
{"formula": "Ge", "space_group": "Fd-3m", "property": "relaxed structure and ground state", "method": {"name": "LAK", "program": "VASP 6.6.1", "in_general": "The crystal is relaxed with density functional theory in VASP, a plane-wave PAW code, using LAK, a meta-GGA functional, with spin. DFT starts from a learned potential's guess (PET-MAD or PET-OMat) where that lies near the starting structure, and from the starting structure too where the guess goes far. A few collinear magnetic orders are tried wherever a moment survives, and the relaxation keeps the starting symmetry unless such an order lowers it. All this is at 0 K, for perfectly ordered crystals, without zero-point energy, spin–orbit coupling, a Hubbard U or long-range dispersion forces. VASP gives the energies, forces and stresses, and our own optimiser moves the atoms and the cell, with the stress corrected for the finite cutoff."}, "values": {"volume_Å3_per_atom": 24.25, "density_g_per_cm3": 4.97, "formation_energy_eV_per_atom": 0.0, "band_gap_eV": 0.18, "least_direct_gap_eV": 0.18, "magnetic_order": "none"}, "structure": {"origin_choice": 2, "cell": {"a": 5.789}, "sites": [["Ge", "8a", 0.125, 0.125, 0.125]], "relaxed_in": "LAK", "starting_structure": "a measured one from the Crystallography Open Database", "before_relaxation": {"space_group": "Fd-3m", "origin_choice": 2, "cell": {"a": 5.658}, "sites": [["Ge", "8a", 0.125, 0.125, 0.125]]}}, "measured": ["Measured at 298 K: a = 5.658 Å (Hom et al., Journal of Applied Crystallography, 1975; COD 9011999). The relaxed volume is 7.1% larger."], "notes_on_the_results": {"notes": ["Relaxed Ge: space group Fd-3m, 2 atoms in the primitive cell, 24.25 Å³ per atom, 4.97 g/cm³", "Neighbours: Ge has 4 Ge at 2.51 Å [tetrahedron].", "Formation energy: 0.000 eV per atom, from Ge (space group Fd-3m).", "Magnetism: no moments survive from a start with parallel spins.", "Band gap (LAK): 0.18 eV, direct, at Γ."]}, "run_times": {"this_calculation": ["VASP, LAK single point, 2 runs (2 atoms): 18 s (5×5×5 k-mesh, spin-polarised, light settings) and 27 s (432 k-points) on 4 vCPUs (Intel Xeon).", "The learned potential PET-OMat, finite-difference Hessian to precondition DFT's relaxation (2 atoms): 7 s on 4 vCPUs (Intel Xeon).", "VASP, LAK relaxation (2 atoms, 6×6×6 k-mesh, 4 steps): 81 s on 4 vCPUs (Intel Xeon).", "VASP, LAK single point with band energies (2 atoms, 432 k-points, bands at 100 k-points): 2.7 min on 4 vCPUs (AMD EPYC).", "Together these used 20 vCPU-minutes."]}}